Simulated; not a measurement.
{"formula": "Au2Sn", "space_group": "Pnma", "property": "Bader charges", "method": {"name": "r²SCAN, with Bader's analysis of the density", "program": "our DFT code", "known_error": "In our tests on over 100 crystals, our DFT code's and VASP's mean charges of an element differed by 0.01 e in the median, and by about 0.3 e at most, in perchlorates, where our DFT code's match a calculation with all the electrons."}, "notes": ["Sites are numbered by element in the order of the structure's list, and are given only where an element's atoms differ by 0.05 e or more.", "A Bader charge is not an oxidation state: in a salt it's usually smaller, and in an alloy it also counts how the atoms share the space.", "Our own script averages the atoms' charges, and gives any maximum of the density on a bond between two like atoms of a non-metal or metalloid to those atoms.", "Electrons between the atoms, as in an electride, count as an atom's unless the density has a maximum there.", "The values leave out spin–orbit coupling."], "values": {"mean_charges_e": {"Au": -0.42, "Sn": 0.84}, "charges_of_unlike_sites_e": {"Au1": -0.31, "Au2": -0.54}, "mean_basin_volumes_Å3": {"Au": 21.5, "Sn": 19.4}}, "structure": {"cell": {"a": 5.593, "b": 3.806, "c": 11.725}, "sites": [["Au", "4c", 0.0583, 0.25, 0.23], ["Au", "4c", 0.2503, 0.25, 0.8898], ["Sn", "4c", 0.2407, 0.25, 0.5684]], "relaxed_in": "r²SCAN", "starting_structure": "a calculated one from the Alexandria database"}, "ground_state": {"method": "r²SCAN", "program": "our DFT code", "energy_above_hull_meV_per_atom": 19, "magnetic_order": "none"}, "run_times": {"this_property": ["Our DFT code, r²SCAN single point with Bader charges (12 atoms, 324 k-points): 77 s on 4 vCPUs (Intel Xeon)."]}}